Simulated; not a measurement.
{"formula": "Cs3CoCl5", "space_group": "I4/mcm", "property": "surface energy and band edges", "of": {"face": "(1 1 0)", "termination": "half a plane of Cs2Cl2, with Cs at 1.14 Å beneath it as cut"}, "method": {"name": "r²SCAN+U+rVV10 (U = 2.3 eV on Co) on a slab", "program": "dft", "known_error": "Magnets with a gap are untested, and on ten faces of other crystals ionisation energies were on average 0.8 eV too low in r²SCAN and 0.4 eV off in HSE06, and up to 1.7 and 1.1 too low. No slab in those tests had a U."}, "notes": ["The slab was started in the crystal's magnetic order, and no other was tried at the face.", "The band edges are the crystal's own, and leave out the face's states in the gap.", "The moments are sizes, for each element's outermost atoms, however deep those lie. Each is within a sphere whose radius is about 0.4 of its atom's shortest bond, so a change in that bond at the face changes the value by that alone.", "The cut leaves half of one plane on each side, and a face that ends in a whole plane can have very different values.", "The cut breaks 19.4 Cs–Cl (3.40 to 3.74 Å) bonds per nm², for the two new faces together.", "In the slab's middle, the orbitals that have a U started from the crystal's own filling. Near its faces they went on from a thinner slab's, which had started from that too. The free atoms were slightly shaken. The outer ions' other fillings weren't searched, and one may lie lower.", "The slab is bare and stoichiometric. A learned potential (PET-OMat) chose its cut and starting positions, from which r²SCAN+U+rVV10 relaxed it, with its middle held. A reconstruction may have been missed.", "The remaining notes are on the crystal's structure and ground state.", "In our tests on five chlorides and bromides, the gap in r²SCAN with a U was up to 1.5 eV too narrow.", "r²SCAN+U+rVV10 can choose the wrong magnetic order, or give one to a crystal that really has none."], "caution": "The crystal's structure or ground state is in some doubt; see the notes after the results.", "values": {"surface_energy_J_per_m2": 0.32, "ionisation_energy_eV": 6.27, "electron_affinity_eV": 2.68, "gap_at_face_eV": 3.31, "filled_surface_states_above_valence_top_eV": 0.28, "tensile_surface_stress_averaged_over_directions_N_per_m": -0.1, "outer_atoms_move_out_from_slab_middle_A": {"Cl": 0.09, "Cs": -0.28}, "moment_within_spheres_of_topmost_atoms_μB": {"Co": 2.57}, "their_moment_within_spheres_in_the_crystal_μB": {"Co": 2.57}}, "structure": {"cell": {"a": 9.081, "c": 14.465}, "sites": [["Cs", "4a", 0, 0, 0.25], ["Cs", "8h", 0.1609, 0.6609, 0], ["Co", "4b", 0, 0.5, 0.25], ["Cl", "4c", 0, 0, 0], ["Cl", "16l", 0.1429, 0.6429, 0.3423]], "relaxed_in": "r²SCAN+U+rVV10 (U = 2.3 eV on Co)", "starting_structure": "a measured one from the Crystallography Open Database", "slab": {"atoms": 54, "thickness_A": 19.3, "surface_cell": {"a": 9.67, "b": 9.67, "gamma": 96.8}}}, "ground_state": {"method": "r²SCAN+U+rVV10", "program": "dft", "energy_above_hull_meV_per_atom": 0, "magnetic_order": "ferromagnetic", "kind_of_order_is_decided_in_this_method": false}, "notes_on_the_results": {"notes": ["A calculation of the band edges in HSE06 failed.", "Another cut of this face gives 0.28 J/m², as the mean of its two sides.", "The remaining notes are on the crystal's structure and ground state.", "The magnetic order is undecided, since the lowest states are too close to rank with confidence.", "The gap depends on the order: in r²SCAN+U+rVV10 and on the same k-points, another state, with opposed spins and no net moment, has a gap that is 0.09 eV wider."]}, "run_times": {"this_property": ["The learned potential PET-OMat, first guess at the structure, which DFT may not use (18 atoms): 10 s on 4 vCPUs (AMD EPYC).", "The learned potential PET-OMat, screening and relaxations of candidate slabs, 3 runs (at most 96 atoms): from 58 s (1 face) to 4.8 min (13 faces) on 16 vCPUs, summing to 8.2 min.", "r²SCAN+U+rVV10 relaxation in a fixed cell, 11 runs (spin-polarised): from 40 s (18 atoms, 36 k-points, 4 steps) to 4.6 min (90 atoms, 4 k-points, cell with vacuum, 5 steps) on 16 vCPUs (AMD EPYC), summing to 22 min.", "r²SCAN+U+rVV10 single point, 16 runs (spin-polarised): from 13 s (18 atoms, 36 k-points) to 4.3 min (108 atoms, 6 k-points, cell with vacuum) on 16 vCPUs, summing to 24 min.", "r²SCAN+U+rVV10 single point with band energies, 4 runs (bands at 14 k-points, spin-polarised, cell with vacuum): from 3.6 min (54 atoms, 9 k-points) to 14 min (108 atoms, 6 k-points) on 16 vCPUs, summing to 32 min.", "r²SCAN+U+rVV10 single point with band energies, 2 runs (18 atoms, bands at 1 k-point, spin-polarised): 29 s (2×2×2 k-mesh) and 33 s (16 k-points) on 4 vCPUs (Intel Xeon).", "HSE06 single point with band energies (18 atoms, 2×2×2 k-mesh, bands at 1 k-point, spin-polarised): 29 s on 16 vCPUs (AMD EPYC).", "HSE06 single point, 2 runs (2 k-points, spin-polarised, cell with vacuum): 34 min (54 atoms) and 78 min (72 atoms) on 32 vCPUs.", "HSE06 single point, unfinished, 2 runs (36 atoms, 4 k-points, spin-polarised, cell with vacuum): 5.0 to 13 h each on 16 vCPUs (AMD EPYC).", "Together these used 363 vCPU-hours.", "These runs were for 4 cuts of its faces together."]}}